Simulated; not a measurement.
{"formula": "HgZnGeS4", "space_group": "I-4", "property": "relaxed structure and formation energy", "method": {"name": "r²SCAN", "program": "dft", "known_error": "On compounds other than oxides and halides in our tests, it missed measured formation enthalpies by 0.06 eV per atom and volumes by 1.6% on average. Its competing phases and elements may have used any of our builds. Put on one zero, their energies agreed within 0.13 meV per atom in nine of ten, but about one magnetic run in fifty ended in another state."}, "notes": ["A learned potential took the relaxation's first steps, and DFT finished it. No distortion of lower symmetry was looked for, except any that an order of spins or orbitals brings, so the crystal may be unstable against one.", "The values with spin–orbit coupling rest on a further run, with no atom moved. All the others leave it out.", "The hull is built from a list of measured and predicted phases of these elements, in the same method. Most of those were relaxed by a learned potential and then loosely by DFT, which in a few left the potential's cell as it was.", "Our list of phases has no other structure of this formula, so none was compared.", "The gap in r²SCAN is typically 20 to 30% too narrow, by our tests."], "structure": {"cell": {"a": 5.252, "c": 11.426}, "sites": [["Hg", "2a", 0, 0, 0], ["Zn", "2c", 0, 0.5, 0.25], ["Ge", "2d", 0, 0.5, 0.75], ["S", "8g", 0.2136, 0.2346, 0.6327]], "relaxed_in": "r²SCAN", "before_relaxation": {"source": "a calculated one, made by putting other elements into a structure from the Materials Project or the Crystallography Open Database and relaxing it with the learned potential PET-OMat", "space_group": "I-4", "cell": {"a": 5.308, "c": 11.582}, "sites": [["Hg", "2a", 0, 0, 0], ["Zn", "2c", 0, 0.5, 0.25], ["Ge", "2d", 0, 0.5, 0.75], ["S", "8g", 0.2133, 0.2346, 0.6329]]}}, "values": {"formation_energy_eV_per_atom": -0.492, "energy_above_hull_meV_per_atom": 30, "cohesive_energy_eV_per_atom": 3.01, "band_gap_eV": 1.75, "gap_is_direct": false, "least_direct_gap_eV": 1.8, "density_g_per_cm3": 4.92, "volume_Å3_per_atom": 22.51, "magnetic_order": "none", "formation_energy_with_spin_orbit_eV_per_atom": -0.497, "band_gap_with_spin_orbit_eV": 1.74, "least_direct_gap_with_spin_orbit_eV": 1.79, "dimensions_of_bonding": 3, "is_polar": false, "nearest_neighbours_Å": {"Ge–S": 2.24, "Zn–S": 2.36, "Hg–S": 2.55}, "neighbours": {"Hg": "4 S at 2.55 Å [HgS₄ tetrahedron]", "Zn": "4 S at 2.36 Å [ZnS₄ tetrahedron]", "Ge": "4 S at 2.24 Å [GeS₄ tetrahedron]", "S": "1 Ge at 2.24 Å, 1 Zn at 2.36 Å and 1 Hg at 2.55 Å"}, "shortest_distances_of_other_pairs_Å": {"Zn–Ge": 3.71, "Hg–Zn": 3.88, "Hg–Ge": 3.88}, "lowest_mixture_of_other_formulas": [{"formula": "GeS2", "space_group": "P2_1/c", "share_of_atoms": 0.429, "formation_energy_eV_per_atom": -0.402, "structure_is_from": "the Materials Project"}, {"formula": "HgS", "space_group": "P3_221", "share_of_atoms": 0.286, "formation_energy_eV_per_atom": -0.24, "structure_is_from": "the Materials Project"}, {"formula": "ZnS", "space_group": "F-43m", "share_of_atoms": 0.286, "formation_energy_eV_per_atom": -0.982, "structure_is_from": "the Materials Project"}], "energy_above_that_mixture_meV_per_atom": 30}, "notes_on_the_results": {"notes": ["Through its 4 S, Hg shares corners with 4 Zn and 4 Ge. Through its 4 S, Zn shares corners with 4 Hg and 4 Ge. Through its 4 S, Ge shares corners with 4 Hg and 4 Zn.", "The formation energy is relative to solid Hg, hcp Zn, diamond Ge and orthorhombic S₈.", "No moments survive from a start with parallel spins.", "The band gap is indirect, from the zone-boundary point k = (0.5, 0.5, 0.5) to Γ. The least direct gap lies at Γ. Here k is in the reciprocal axes of the conventional cell."]}, "run_times": {"relaxation_and_ground_state": ["The learned potential PET-MAD, first guess at the structure, which DFT may not use (7 atoms): 10 s on 4 vCPUs (AMD EPYC).", "r²SCAN single point, 3 runs (7 atoms): from 3 s (36 k-points) to 7 s (75 k-points, spin-polarised) on 4 vCPUs, summing to 16 s.", "r²SCAN relaxation (7 atoms, 75 k-points, 4 steps): 9 s on 4 vCPUs (AMD EPYC).", "r²SCAN single point with band energies, 2 runs (7 atoms, 75 k-points): 6 s (bands at 27 k-points) and 12 s (bands at 80 k-points) on 4 vCPUs.", "r²SCAN+SOC single point with band energies (7 atoms, 36 k-points, bands at 7 k-points): 6 s on 4 vCPUs (AMD EPYC).", "Together these used 3.9 vCPU-minutes."]}}